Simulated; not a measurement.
{"property": "core-level binding energies and their shifts (XPS)", "surface": "bare NiAl(110)", "species": "TiCl4 (titanium tetrachloride), adsorbed whole. Its Ti is bonded to 1 Ni of the surface; 4 of its Cl are each bonded to 1 Al of the surface.", "structure_from": "r²SCAN+rVV10 in our DFT code relaxed it, after a search with a learned potential. It's the lowest structure found in which the adsorbate stays whole, and its reactions, which may lead lower, weren't searched for. In that functional it lies at -1.76 eV from the clean slab and the free adsorbate.", "series": ["Core levels after adsorption of compounds of Ti on bare NiAl(110), changing the ligands", "Core levels after adsorption of the compounds MCl4 on bare NiAl(110), changing the central atom M", "Core levels after adsorption of TiCl4 on bare silicides and aluminides, changing the compound"], "slab": "The slab was cut from the bulk crystal, with 4 atomic layers. The lowest 2 are held at the bulk's places. Here its cell has 32 Ni, 32 Al, Ti and 4 Cl in all, on 0.92 nm², which makes 1.08 of the added species per nm².", "definition": "A binding energy is the energy that takes one electron out of that atom's core shell, with the other electrons relaxed and the nuclei held, as in the main line of an X-ray photoelectron spectrum (XPS). It counts from the Fermi level. For a shift from a gas, the clean face's work function is added. A shift is this line less the other, so that a positive one is a higher binding energy. Its initial-state part is the change in the depth of the shell's Kohn–Sham level without a hole, and its final-state part is the rest, which is negative where the hole is better screened. Satellites, multiplets and vibrations are left out.", "method": "Plane-wave PAW DFT in VASP 6.6.1, in r²SCAN, RPBE and PBEsol, all on that one structure, with a cutoff of 450 eV, real-space projectors, Gaussian smearing of 0.15 eV, a Γ-centred 3×3 mesh, and the Coulomb kernel cut off across the vacuum. The PAW files are Ni, Al_GW, Ti_sv and Cl_GW. Each energy is the difference of two self-consistent total energies, with and without the hole (ΔSCF). The hole is spherical and has no spin, and the rest of the core is frozen. The runs have no spin. The electron goes to the Fermi level. Our own classical correction, for a charge and its mirror image with the calculated dipole, takes out the repulsion of the hole's periodic images. Charges are Bader's, from critic2, and count the hole's own. They're only a rough guide to a shift, since a hole makes its atom's basin swell, and the border between two atoms of one element moves easily. So a species' gain of Bader electrons overstates what the hole draws from the slab, most of all where its atom is bonded to the surface. A bond here is a distance within about 0.4 Å of the sum of two covalent radii.", "scale": "The calculation gives only differences, so each functional is made to match one measured line of each element, which no shift depends on: Ti 2p3/2 at 453.8 eV from the Fermi level in titanium (as given by the X-Ray Data Booklet); Cl 2p3/2 at 207.39 eV in HCl gas (as given by Beach, 1985); Ni 2p3/2 at 852.8 eV from the Fermi level in NiAl (as given by Hsu et al., 1988); Al 2p3/2 at 72.7 eV from the Fermi level in aluminium (as given by Preobrajenski et al., 2021).", "known_errors": "Our lab check was on faces of metals, clean and with atoms or small molecules. r²SCAN missed 19 measured shifts of the substrate's own top atoms by 0.07 eV on average, or 20% of their mean size (RPBE by 0.06 eV and PBEsol by 0.06 eV), and by 0.1 at most, and had the right sign in 15 of the 15 of 0.2 eV or more. It missed 34 binding energies by 0.20 eV on average, or 0.05% (RPBE by 0.26 eV and PBEsol by 0.27 eV), and by 0.7 at most. In a change of those from one species or surface to another it missed by 0.29 eV, or 23% of the changes' mean size. That met our own marks. It had no case like this one, with such a species on this sort of substrate, so these values' errors may be larger. A transition metal's own line in a compound is less sure: r²SCAN missed 6 measured shifts of Ti, Cr, Fe and Co between gases by 0.45 eV on average, or 18% (HSE06 by 0.30 eV). The scale of Ti and Al is set in a metallic crystal, and carries over to other materials less well. On such scales r²SCAN's binding energies of gases were off from measurements by -0.1 to +0.1 eV for Sn, -1.2 to -0.3 eV for Ti, -1.1 to -0.3 eV for Cr, +0.3 to +0.4 eV for Fe and +0.2 to +0.9 eV for Co (at most 0.3%), and no other element was tested. A distance between such a line and another element's has that error too, and shifts between like compounds should be surer. On the molecules by which we chose the PAW files, r²SCAN's shifts differed on average from those of all-electron PySCF, whose whole core relaxes, by 0.09 eV for Ti (3%; 3 molecules; 0.10 eV in the final-state part alone), 0.09 eV for Cl (3%; 7 molecules; 0.03 eV in the final-state part alone), 0.08 eV for Ni (8%; 3 molecules; 0.23 eV in the final-state part alone) and 0.15 eV for Al (6%; 6 molecules; 0.09 eV in the final-state part alone). In tests on Al, Cu or Ru, a line moved by 0.02 eV on average and 0.07 at most with the holes twice as far apart, at the same coverage (6 holes, in PBEsol); by 0.01 eV on average and 0.02 at most with a finer k-mesh (6 holes, in PBEsol); by 0.04 eV on average and 0.14 at most with a cutoff of 600 eV and exact projectors (6 holes, in r²SCAN). At the top of a tall species the holes' distance moved one by 0.11 eV. No thicker slab of a metal was tested. No shift of a surface species from a free molecule was checked against measurements, and such a one also has the error of the face's vacuum level. The lines are for this coverage, and include the field of the species in the other cells. In three PBEsol tests outside metals, a quarter of the coverage moved a line by 0.14 to 0.37 eV, or 14 to 27% of the species' change to the vacuum level. A line also depends on its structure: bonds 0.02 Å shorter moved one molecule's Hf 4f by 0.22 eV.", "substrate": {"about": "Its own lines are of a hole in a supercell of 128 atoms of the bulk crystal, at the slab's calculated lattice. The scales' crystals have lattices of their own, so even a pure metal's line can differ a little from the one that sets its scale.", "binding_energy_eV": {"Ni 2p3/2": {"r²SCAN": 852.87, "RPBE": 852.87, "PBEsol": 852.87}, "Al 2p3/2": {"r²SCAN": 72.42, "RPBE": 72.48, "PBEsol": 72.46}}, "clean_face's_work_function_eV": {"r²SCAN": 4.83, "RPBE": 4.62, "PBEsol": 4.81}, "work_function_with_the_species_in_r²SCAN_eV": 4.9}, "lines": [{"line": "Ti 2p3/2", "atom": "Ti1", "which_is": "Ti in TiCl4, bonded to 4 Cl, and to Ni of the surface", "atoms_like_it_with_itself": 1, "bond_lengths_ang": {"Cl": [2.38, 2.38, 2.38, 2.38], "surface Ni": [2.24]}, "height_over_the_clean_face's_outermost_heavy_atom_ang": 2.1, "doubt": "So cases with and without spin compare poorly.", "binding_energy_eV": {"RPBE": 455.01, "PBEsol": 454.98}, "shifts": [{"from": "free TiCl4's Ti bonded to 4 Cl", "eV": {"RPBE": -4.97, "PBEsol": -4.76}, "initial-state_part_in_r²SCAN_eV": -1.16, "final-state_part_in_r²SCAN_eV": -3.85}], "in_r²SCAN": {"bader_charge_without_and_with_the_hole_e": [1.7, 1.33], "species'_gain_of_bader_electrons_with_the_hole": 1.27, "correction_for_the_hole's_images_already_included_eV": 0.0}}, {"line": "Cl 2p3/2", "atom": "Cl2", "which_is": "Cl in TiCl4, bonded to Ti, and to Al of the surface", "atoms_like_it_with_itself": 4, "bond_lengths_ang": {"Ti": [2.38], "surface Al": [2.44]}, "height_over_the_clean_face's_outermost_heavy_atom_ang": 2.6, "binding_energy_eV": {"r²SCAN": 198.75, "RPBE": 198.75, "PBEsol": 198.79}, "shifts": [{"from": "free TiCl4's Cl bonded to Ti", "eV": {"r²SCAN": -2.45, "RPBE": -2.55, "PBEsol": -2.43}, "initial-state_part_in_r²SCAN_eV": -0.17, "final-state_part_in_r²SCAN_eV": -2.28}], "in_r²SCAN": {"bader_charge_without_and_with_the_hole_e": [-0.72, -0.09], "species'_gain_of_bader_electrons_with_the_hole": 0.55, "correction_for_the_hole's_images_already_included_eV": -0.02}}, {"line": "Ni 2p3/2", "atom": "Ni3", "which_is": "surface Ni bonded to 6 Al and 4 Ni, and to Ti of the species", "atoms_like_it_with_itself": 1, "bond_lengths_ang": {"Al": [2.42, 2.42, 2.52, 2.52, 2.52, 2.52], "Ni": [2.76, 2.76, 2.9, 2.9], "species Ti": [2.24]}, "height_over_the_clean_face's_outermost_heavy_atom_ang": -0.2, "binding_energy_eV": {"r²SCAN": 853.5, "RPBE": 853.43, "PBEsol": 853.41}, "shifts": [{"from": "the substrate's own line", "eV": {"r²SCAN": 0.63, "RPBE": 0.55, "PBEsol": 0.53}, "initial-state_part_in_r²SCAN_eV": 0.71, "final-state_part_in_r²SCAN_eV": -0.08}], "in_r²SCAN": {"bader_charge_without_and_with_the_hole_e": [-2.08, -1.42], "correction_for_the_hole's_images_already_included_eV": 0.0}}, {"line": "Al 2p3/2", "atom": "Al4", "which_is": "surface Al bonded to 6 Ni and 3 Al, and to Cl of the species", "atoms_like_it_with_itself": 4, "bond_lengths_ang": {"Ni": [2.47, 2.49, 2.52, 2.53, 2.63, 2.63], "Al": [2.87, 2.89, 3.01], "species Cl": [2.44]}, "height_over_the_clean_face's_outermost_heavy_atom_ang": 0.1, "binding_energy_eV": {"r²SCAN": 72.83, "RPBE": 72.87, "PBEsol": 72.86}, "shifts": [{"from": "the substrate's own line", "eV": {"r²SCAN": 0.41, "RPBE": 0.39, "PBEsol": 0.4}, "initial-state_part_in_r²SCAN_eV": 0.54, "final-state_part_in_r²SCAN_eV": -0.13}], "in_r²SCAN": {"bader_charge_without_and_with_the_hole_e": [1.72, 0.23], "correction_for_the_hole's_images_already_included_eV": 0.0}}], "agreement_of_the_functionals": {"shifts_whose_sign_they_agree_on": 4, "shifts_whose_sign_they_disagree_on": 0, "their_mean_span": "0.12 eV, or 6% of the shifts' mean size"}, "clean_face's_top_atoms'_binding_energies_in_r²SCAN_eV": ["Al bonded to 6 Ni and 4 Al, 0.0 Å deep: 72.25", "Ni bonded to 6 Al and 4 Ni, 0.2 Å deep: 852.50", "Al bonded to 8 Ni and 6 Al, 2.1 Å deep: 72.27", "Ni bonded to 8 Al and 6 Ni, 2.1 Å deep: 852.83"], "structure": {"about": "In Å, with z along the outward normal. The atoms with lines are numbered, and the rest of the species and the slab's nearest atoms follow.", "cell_ang": [[11.43, 0.0, 0.0], [-5.715, 8.082, 0.0], [0.0, 0.0, 19.0]], "atoms": ["Ti1 0.00 0.00 0.00", "Cl2 -1.60 -1.69 0.47", "Ni3 0.00 0.00 -2.24", "Al4 1.45 2.04 -1.94", "Cl 1.64 -1.66 0.46", "Cl -1.64 1.66 0.46", "Cl 1.60 1.69 0.47", "Al -1.44 0.00 -4.19", "Al 1.44 0.00 -4.19", "Al -1.45 -2.04 -1.94", "Al -1.44 2.04 -1.95", "Al 1.45 -2.04 -1.95", "Ni 2.86 4.04 -2.30", "Ni 0.00 4.03 -2.30", "Ni 2.90 0.00 -2.31", "Ni 0.00 2.01 -4.14", "Ni 2.84 2.02 -4.17", "Ni 0.00 -2.01 -4.14", "Al 4.32 2.03 -2.09", "Ni -2.90 0.00 -2.31", "Al 1.43 4.04 -4.19"]}, "run_times": ["the ground state of a slab in VASP, in PBEsol and then RPBE and then r²SCAN (69 atoms): 1,059 s on 16 vCPUs (AMD EPYC).", "a core hole of a slab in VASP, in PBEsol and then RPBE and then r²SCAN, 4 runs (69 atoms): 773 to 1,426 s each on 16 vCPUs (AMD EPYC)."]}